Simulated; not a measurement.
{"material": "amorphous Zr₇₂Ni₂₂Mo₆", "nominal_atomic_percent": {"Mo": 6.0, "Ni": 22.0, "Zr": 72.0}, "how_its_cells_were_made": "The learned potential PET-MAD-S 1.6 cooled 6 melts of about 100 atoms (starting temperature 1800 to 2000 K) at 14 to 16 K/ps, with its pressure corrected to DFT's, to 45% of their starting temperature, and then to 300 K in a few ps. VASP, in r²SCAN at one k-point, without spin, then relaxed each glass's atoms and volume at 0 K. So fast a quench leaves more disorder than a real glass has, and the composition may really crystallise or unmix.", "cell": "Number 3 of 6. One cell's values scatter about the glass's.", "atoms_in_the_cell": {"Mo": 6, "Ni": 22, "Zr": 72}, "structure": {"method": "A learned potential's quench, relaxed in r²SCAN by VASP.", "cubic_cell_side_angstrom": 12.574, "positions_angstrom": {"Mo": [[3.53, 2.03, 7.15], [6.34, 4.96, 8.22], [1.55, 4.13, 5.58], [11.51, 7.62, 6.77], [6.85, 9.94, 7.89], [3.41, 6.07, 4.02]], "Ni": [[7.34, 7.64, 4.48], [10.83, 10.33, 9.7], [12.41, 8.51, 10.69], [0.07, 11.8, 6.65], [7.65, 4.9, 0.3], [9.02, 0.13, 4.23], [9.79, 4.35, 4.51], [10.85, 2.75, 8.36], [8.01, 3.9, 2.8], [12.14, 1.75, 6.39], [1.0, 11.04, 2.94], [3.77, 8.98, 4.88], [10.24, 12.3, 6.48], [3.43, 11.76, 10.33], [3.56, 8.92, 0.74], [3.3, 6.27, 10.52], [8.7, 1.39, 8.15], [3.0, 7.5, 8.31], [5.4, 10.58, 1.14], [12.05, 2.27, 10.54], [9.79, 1.54, 10.29], [7.4, 10.6, 12.19]], "Zr": [[0.85, 6.42, 8.99], [9.83, 9.97, 7.44], [0.97, 2.88, 8.28], [11.33, 4.6, 10.26], [5.45, 7.29, 9.29], [5.25, 4.84, 2.28], [3.73, 11.01, 3.11], [1.65, 1.18, 11.24], [7.68, 12.26, 6.45], [11.71, 12.43, 4.36], [11.56, 0.11, 12.25], [8.54, 0.24, 12.54], [0.08, 6.12, 3.52], [4.72, 12.5, 5.82], [5.12, 8.09, 2.72], [1.86, 1.29, 5.03], [6.29, 2.4, 7.25], [1.87, 4.24, 10.95], [7.96, 7.41, 7.22], [1.72, 7.14, 5.98], [2.88, 11.37, 0.27], [6.24, 9.83, 5.12], [7.86, 6.48, 2.27], [2.04, 8.32, 2.87], [0.49, 9.41, 7.95], [8.45, 11.83, 9.71], [9.84, 6.87, 4.77], [5.22, 10.04, 10.96], [10.53, 7.39, 9.22], [2.51, 8.58, 10.85], [9.61, 2.15, 5.77], [10.28, 11.18, 2.0], [5.07, 7.07, 6.03], [8.82, 4.27, 7.87], [1.18, 0.86, 1.98], [12.53, 3.28, 0.53], [6.07, 7.5, 12.42], [2.14, 4.01, 2.65], [9.76, 1.76, 2.34], [3.95, 9.74, 7.83], [7.02, 12.06, 2.61], [10.19, 9.85, 12.01], [0.41, 9.76, 0.74], [7.9, 9.33, 1.75], [12.16, 9.26, 4.61], [12.12, 3.01, 3.93], [0.75, 10.94, 10.47], [2.02, 10.71, 5.44], [6.81, 2.51, 1.01], [5.55, 12.4, 8.82], [11.43, 0.2, 8.76], [5.46, 0.31, 12.04], [5.35, 4.76, 11.4], [0.22, 6.58, 12.44], [4.1, 2.37, 9.72], [8.03, 8.89, 10.14], [3.51, 4.95, 7.81], [7.99, 5.73, 10.39], [9.78, 6.8, 12.21], [4.28, 1.25, 2.48], [3.7, 2.84, 0.25], [7.18, 4.9, 5.13], [2.29, 12.42, 8.08], [10.36, 4.89, 2.01], [7.21, 2.38, 10.21], [4.21, 3.59, 5.06], [3.14, 6.31, 0.65], [9.52, 3.16, 12.16], [11.64, 4.85, 6.6], [9.2, 10.04, 4.52], [10.78, 8.11, 2.13], [6.7, 1.98, 4.21]]}}, "density": {"method": "The volume that VASP's r²SCAN gave after the learned potential's quench.", "known_error": "Against 31 measured amorphous metals it was 3% high on average, and its root-mean-square error in a change was 9%.", "g_per_cm3": 7.05}, "resistivity": {"method": "Calculated by the Kubo–Greenwood formula, in r²SCAN without spin, by our plane-wave PAW DFT code, at 500 eV on a shifted 3×3×3 mesh. The formula's delta function is broadened to a half-width of 0.1 eV at 1/e of its height. The conductivity is averaged over the axes. The structure is VASP's relaxed one, with no thermal motion, so the temperature enters only by the Fermi function. Spin–orbit coupling, localisation beyond the cell, and a real sample's impurities, voids and surfaces are left out.", "known_error": "It narrowly missed our bar on 93 measured amorphous metals with under 40% of Mn, Fe and Co. It was about 10% low on average, and the root-mean-square error of the logarithm was 26% (32% among films), against 53% for one constant. By a split made afterwards, the 71 that are based on transition metals give 21% against 28%, with 83% of clearly different pairs in the right order, where our bar is 85%. All ten that measure over 300 µΩ cm came out at 0.4 to 0.7 of that. Only one of the 93 held nitrogen, and none was a boride or phosphide of an early transition metal.", "at_300_k_microohm_cm": 158.0, "at_other_broadenings_microohm_cm": {"0.05 eV": 164.0, "0.2 eV": 152.0, "0.4 eV": 145.0}, "notes_on_the_results": {"cautions": ["Among the checked alloys that were calculated at 100 to 200 µΩ cm, one constant did as well as this method (22%), so a small difference from another such alloy may not be real."]}}, "density_of_states": {"method": "Our sums over the same levels, in r²SCAN without spin, by our plane-wave PAW DFT code, each broadened by exp(−x²/s²) with s = 0.15 eV, and counting both spins.", "known_error": "It wasn't checked against measurements. A measured Sommerfeld coefficient is larger than the bare one, by the electrons' coupling to vibrations and spins.", "at_the_fermi_level_per_ev_and_atom": 1.0}, "run_times": ["r²SCAN ground state and Kubo–Greenwood sums in our DFT code (100 atoms): 405 s on 16 vCPUs (AMD EPYC)."]}